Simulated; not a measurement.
{"defect": "Al in place of Hf", "place": "8.5 Å from the electrode's outer plane at interface 1, in the monoclinic HfO₂", "stack": "monoclinic HfO₂(010) between TiN(001) electrodes with 7.5 more O per nm²", "series": ["Al in place of the oxide's cation, in a stack of monoclinic HfO₂(010) between TiN(001) electrodes with 7.5 more O per nm², by its depth"], "model": "The clean cell has 304 atoms and an area of 107 Å², with sides of 10.6 and 10.7 Å. It repeats the electrode and the oxide with no vacuum, so it's a shorted capacitor with two interfaces, whose outer planes of metal are 21.9 Å apart. The electrode is 5 atomic planes of rock-salt TiN(001). It's strained by +2.5% and −3.0% in the plane, to fit the oxide, which has r²SCAN's lattice. The oxide has 8 O atoms beyond its formula for each interface. From interface 1 to 2, its planes of 8 cations have 16, 16, 16, 16, 16, 16, 16 and 16 O atoms before, between and after them. The learned potential PET-MAD annealed its faces from 2200 K, with springs that kept the electrode whole and the layers from mixing. r²SCAN took the lowest of 3 such stacks, tried 14 local disturbances on it (none of the last round lowered it by over 0.06 eV), and relaxed its atoms and period. It is one model, and a real interface has many structures.", "method": "Plane-wave PAW DFT, with waves that fade out about a cutoff of 510 eV and end at 561, a shifted 2×2×1 k-mesh and 0.2 eV of Gaussian smearing, extrapolated to none. The meta-GGA r²SCAN and the screened hybrid HSE06 each relaxed all the atoms, and the meta-GGA LAK is a single point on r²SCAN's structures. Each functional's last run had a search for lower electronic states, and a free spin unless a note says otherwise. A hybrid gives the oxide the widest gap of these, and is the least suited to the metal. The learned potential PET-MAD relaxed 14 starts at this site. r²SCAN relaxed 4 of the resulting forms, and then the lowest with its ions moved as for a higher and a lower charge. HSE06 began from r²SCAN's lowest, from any near rival of another charge, and with those moves if a level lay near the Fermi level. Before r²SCAN's lowest form was chosen, another learned potential relaxed 64 distortions of the best so far, and r²SCAN relaxed 1 of the new forms that it gave. The lattice is the clean stack's. Every formation energy includes r²SCAN's step to a 4×4×1 mesh, which is +0.04 eV. The oxide's band edges are its bulk's in the same functional, lined up by the potential at its inner atoms. The cell is neutral, so any charge on the defect comes from the electrodes, whose Fermi level sets it. Every value is for this cell's 9.4 × 10¹³ defects per cm², with no correction to a lone defect. Inside the oxide that density favours smaller charges, lowers a positive defect's levels and raises a negative one's. No value has vibrations or temperature.", "known_errors": "Against 10 measured barriers for electrons, in stacks with stoichiometric interfaces, HSE06 was 1.34 eV off on average (42% of their size), mostly too low. That failed our check, as it did no better between like cases than predicting no change. Against 8 measured barriers for electrons, in stacks with oxidised interfaces, HSE06 was 0.80 eV off on average (25% of their size), mostly too low. That failed our check, as it did no better between like cases than predicting no change. A defect's shift of the barrier had the measured sign in 9 of 9 cases in HSE06, as a median over sites, though 7 of those medians were under 0.1 eV. No formation energy or size of a shift was checked. Where this model's barriers differ from a real gate's, a defect inside the oxide can take another charge there, and its energy differs by about its charge times that. In r²SCAN, doubling the cell's area (at one k-point) lowered the formation energies of charged defects inside the oxide by 0.07 to 0.21 eV in HfO₂ (four cases, averaging 3.5% of their mean size) and by 0.4 to 0.5 eV in SiO₂ (three, 23%). It moved two in amorphous Al₂O₃ by −0.1 and +0.7 eV, the second of which had rebuilt the small cell's glass, and two at an interface by up to 0.06 eV. A harder search, from other random starts, agreed within 0.02 eV in 22 of 23 sampled cases, and lowered one O vacancy in a glass by 1.4 eV (23%). Both used only PET-MAD. Further starts from another learned potential lowered 5 of 50 cases by over 0.1 eV, by a median of 0.4 eV (19%) and up to 4.8, and the method says whether this case had those. No search annealed, so a lower form can still be missed, above all in a glass.", "notes": ["In HSE06 the spins of far atoms differ from the clean stack's, which adds noise to that energy."], "conventions": "A formation energy exchanges atoms with fcc Al and hcp Hf. A solid element has its r²SCAN structure and no spin, and a hybrid's energy for a metal is a doubtful zero. Edges and peaks count from the Fermi level, and the near atoms' places from the defect, with z rising through the oxide from interface 1 to 2. The barrier runs from the Fermi level to the oxide's conduction edge, and HSE06's is for its own relaxed stack. The bands' shift fades towards a far electrode because the two are shorted. A peak is one in the density of Kohn–Sham states on the oxide's atoms near the defect, between −5 and +2.8 eV, and isn't a charge transition level. An orbital of both spins that lay wholly on those atoms would count as two states. The defect's charge state counts from the clean site, and is inferred from the count of electrons, the spin and the electrode's gain of Bader electrons, where those agree. Other charge states are given if they were found within 0.7 eV in r²SCAN, or 0.35 in HSE06. The electrode's gain is a tenth to four fifths of the charge, since the oxide's polarisation offsets part of it, and its outer layer can take part.", "the_site_in_the_clean_stack_in_r²SCAN": [{"atom": "Hf181", "bonds_angstrom": ["O 2.02", "O 2.07", "O 2.12", "O 2.13", "O 2.14", "O 2.24", "O 2.26"], "bader_charge": 2.73}], "formation_energy_eV": {"HSE06": 2.75, "LAK": 2.74, "r²SCAN": 2.87}, "inferred_charge_state": {"HSE06": "−1", "LAK": "−1", "r²SCAN": "−1"}, "electron_barrier_of_the_clean_interface_eV": {"HSE06": 2.16, "LAK": 2.04, "r²SCAN": 1.93}, "agreement_of_the_functionals": {"formation_energy": "the same sign in all, with a spread of 0.13 eV, or 5% of its mean size"}, "relaxed_structure": {"HSE06": {"bonds_angstrom": {"Al305": {"O173": 1.87, "O197": 1.92, "O185": 1.92, "O169": 2.03, "O195": 2.06, "O165": 2.17}}, "largest_move_of_a_host_atom_angstrom": {"within 5 Å": 0.33, "beyond": 0.1}, "near_atoms_angstrom": {"Al305": [0.0, 0.0, 0.0], "O173": [0.0, -1.48, -1.14], "O197": [1.04, -0.78, 1.41], "O185": [-1.53, -0.9, 0.73], "O169": [1.32, 1.0, -1.17], "O195": [-0.94, 1.46, 1.09], "O165": [-1.23, 1.02, -1.46], "O191": [1.75, 1.76, 1.31], "Hf177": [-1.64, -2.62, -0.37], "Hf202": [-2.43, 0.15, 2.18], "Hf159": [0.21, 2.36, -2.44], "Hf180": [-2.41, 2.41, -0.33], "O161": [2.6, -1.57, -1.72], "Hf201": [2.77, 0.2, 2.18], "Hf207": [0.23, 2.4, 2.6], "O162": [-2.68, -1.57, -1.78], "O193": [-0.26, -3.46, 1.17]}}, "r²SCAN": {"bonds_angstrom": {"Al305": {"O173": 1.87, "O197": 1.92, "O185": 1.93, "O169": 2.02, "O195": 2.06, "O165": 2.13}}, "largest_move_of_a_host_atom_angstrom": {"within 5 Å": 0.33, "beyond": 0.1}}}, "other_minima_without_the_electronic_search": {"r²SCAN": [{"eV_higher": 0.98, "bonded_to": "four O"}]}, "electrons": {"HSE06": {"oxide_edges_nearest_the_defect_in_the_clean_stack_eV": {"valence": -3.52, "conduction": 2.16}, "those_edges_as_the_layer_of_defects_shifts_them_eV": {"valence": -3.2, "conduction": 2.48}, "peaks_that_it_adds_in_that_gap": "none found", "bader_electrons_gained_by_the_electrode": -0.39, "bader_charges": {"Al305": 2.59, "O173": -1.46, "O197": -1.47, "O185": -1.44, "O169": -1.48, "O195": -1.48, "O165": -1.43}, "their_changes_from_the_clean_stack": {"O173": -0.09, "O197": -0.11, "O185": -0.07, "O169": -0.07, "O195": -0.07, "O165": -0.02}, "spin_on_the_near_atoms_muB": 0.0, "shift_of_the_oxide's_bands_eV_by_distance_from_that_interface": {"4 Å": 0.17, "8 Å": 0.32, "12 Å": 0.31, "15 Å": 0.25, "18 Å": 0.13}}, "LAK": {"oxide_edges_nearest_the_defect_in_the_clean_stack_eV": {"valence": -2.76, "conduction": 2.04}, "those_edges_as_the_layer_of_defects_shifts_them_eV": {"valence": -2.46, "conduction": 2.34}, "peaks_that_it_adds_in_that_gap": "none found", "bader_electrons_gained_by_the_electrode": -0.36, "bader_charges": {"Al305": 2.6, "O173": -1.46, "O197": -1.48, "O185": -1.44, "O169": -1.49, "O195": -1.48, "O165": -1.44}, "their_changes_from_the_clean_stack": {"O173": -0.09, "O197": -0.11, "O185": -0.07, "O169": -0.07, "O195": -0.07, "O165": -0.03}, "spin_on_the_near_atoms_muB": 0.0, "shift_of_the_oxide's_bands_eV_by_distance_from_that_interface": {"4 Å": 0.15, "8 Å": 0.3, "12 Å": 0.29, "15 Å": 0.23, "18 Å": 0.11}}, "r²SCAN": {"oxide_edges_nearest_the_defect_in_the_clean_stack_eV": {"valence": -2.65, "conduction": 1.93}, "those_edges_as_the_layer_of_defects_shifts_them_eV": {"valence": -2.36, "conduction": 2.22}, "peaks_that_it_adds_in_that_gap": "none found", "bader_electrons_gained_by_the_electrode": -0.36, "bader_charges": {"Al305": 2.6, "O173": -1.44, "O197": -1.45, "O185": -1.42, "O169": -1.47, "O195": -1.46, "O165": -1.42}, "their_changes_from_the_clean_stack": {"O173": -0.09, "O197": -0.11, "O185": -0.08, "O169": -0.08, "O195": -0.07, "O165": -0.03}, "spin_on_the_near_atoms_muB": 0.0, "shift_of_the_oxide's_bands_eV_by_distance_from_that_interface": {"4 Å": 0.15, "8 Å": 0.29, "12 Å": 0.28, "15 Å": 0.23, "18 Å": 0.11}}}, "run_times": ["search of the defect's forms with the learned potential PET-MAD (304 atoms): 120 s on 16 vCPUs (Intel Xeon).", "relaxation with r²SCAN (304 atoms): 142 s on 16 vCPUs (AMD EPYC).", "single point with r²SCAN, 4 runs (304 atoms): 328 to 2,132 s each on 32 vCPUs (AMD EPYC, AMD EPYC 9755).", "relaxation with r²SCAN, 7 runs (304 atoms): 633 to 1,688 s each on 32 vCPUs (AMD EPYC 9755, Intel Xeon).", "relaxations with a learned potential, and not DFT (304 atoms): 14 s on one shared H100.", "single point with HSE06, 2 runs (304 atoms): 528 to 545 s each on one H200.", "relaxation with HSE06 (304 atoms): 57 s on one H200.", "run in the DFT code that needed a larger machine (304 atoms): 3,431 s on 60 vCPUs (AMD EPYC).", "relaxation with HSE06 (304 atoms): 1,116 s on one H100.", "single point with HSE06 (304 atoms): 438 s on one H100.", "single point with LAK, 2 runs (304 atoms): 719 to 1,575 s each on 32 vCPUs (AMD EPYC, Intel Xeon)."]}